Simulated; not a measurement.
{"formula": "Ta4WC5", "space_group": "R-3m", "property": "relaxed structure and formation energy", "method": {"name": "r²SCAN", "program": "our DFT code", "known_error": "On alloys and other crystals with few anions or none in our tests, it missed measured formation enthalpies by 0.05 eV per atom and volumes by 1.5% on average. Its competing phases and elements may have used any of our builds. Put on one zero, their energies agreed within 0.13 meV per atom in nine of ten, but about one magnetic run in fifty ended in another state."}, "notes": ["A learned potential took the relaxation's first steps, and DFT finished it. No distortion of lower symmetry was looked for, except any that an order of spins or orbitals brings, so the crystal may be unstable against one.", "The values with spin–orbit coupling rest on a further run, with no atom moved. All the others leave it out. In our tests on six compounds, our DFT code and VASP differed by 0.01 eV per atom on average in the coupling's effect on the formation energy.", "The hull is built from a list of measured and predicted phases of these elements, in the same method. Most of those were relaxed by a learned potential and then loosely by DFT, which in a few left the potential's cell as it was.", "In our tests the cohesive energies of 22 transition metals missed by 0.4 eV per atom on average, and a compound carries its elements' errors in proportion.", "The states at the Fermi level are averaged over about 0.1 eV.", "A label such as Ta1 counts that element's sites, in the structure's order.", "The formation energy is relative to bcc Ta, bcc W and graphite.", "Our list of phases has no other structure of this formula, so none was compared.", "The relaxed crystal is itself among the listed phases, one from the Materials Project."], "structure": {"cell": {"a": 3.141, "c": 38.456}, "sites": [["Ta", "6c", 0, 0, 0.2003], ["Ta", "6c", 0, 0, 0.3993], ["W", "3a", 0, 0, 0], ["C", "3b", 0, 0, 0.5], ["C", "6c", 0, 0, 0.0992], ["C", "6c", 0, 0, 0.3011]], "relaxed_in": "r²SCAN", "before_relaxation": {"source": "a calculated one from the Alexandria database", "space_group": "R-3m", "cell": {"a": 3.153, "c": 38.675}, "sites": [["Ta", "6c", 0, 0, 0.2003], ["Ta", "6c", 0, 0, 0.3993], ["W", "3a", 0, 0, 0], ["C", "3b", 0, 0, 0.5], ["C", "6c", 0, 0, 0.0993], ["C", "6c", 0, 0, 0.3009]]}}, "values": {"formation_energy_eV_per_atom": -0.491, "energy_above_hull_meV_per_atom": 94, "cohesive_energy_eV_per_atom": 8.28, "band_gap_eV": 0.0, "states_at_fermi_level_per_eV_per_atom": 0.35, "unenhanced_sommerfeld_coefficient_mJ_per_K2_per_mol_of_atoms": 0.83, "density_g_per_cm3": 14.67, "volume_Å3_per_atom": 10.95, "magnetic_order": "none", "formation_energy_with_spin_orbit_eV_per_atom": -0.477, "band_gap_with_spin_orbit_eV": 0.0, "states_at_fermi_level_with_spin_orbit_per_eV_per_atom": 0.36, "dimensions_of_bonding": 3, "is_polar": false, "nearest_neighbours_Å": {"W–C": 2.2, "Ta–C": 2.22}, "neighbours": {"Ta1": "6 C at 2.23 Å and 12 Ta (6 at 3.14, 3 at 3.15 and 3 at 3.16 Å) [TaC₆ octahedron]", "Ta2": "6 C (3 at 2.22 and 3 at 2.23 Å), 3 W at 3.12 Å and 9 Ta (6 at 3.14 and 3 at 3.15 Å) [TaC₆ octahedron]", "W": "6 C at 2.20 Å, 6 Ta at 3.12 Å and 6 W at 3.14 Å [WC₆ octahedron]", "C1": "6 Ta at 2.23 Å", "C2": "6 Ta (3 at 2.22 and 3 at 2.23 Å)", "C3": "3 W at 2.20 Å and 3 Ta at 2.23 Å"}, "lowest_mixture_of_other_formulas": [{"formula": "TaC", "space_group": "Fm-3m", "share_of_atoms": 0.8, "formation_energy_eV_per_atom": -0.688, "structure_is_from": "the Materials Project"}, {"formula": "WC", "space_group": "P-6m2", "share_of_atoms": 0.2, "formation_energy_eV_per_atom": -0.177, "structure_is_from": "the Materials Project"}], "energy_above_that_mixture_meV_per_atom": 94}, "notes_on_the_results": {"notes": ["Through its 6 C, Ta1 shares edges with 12 Ta, and corners with 6 Ta (Ta–C–Ta 180°). Through its 6 C, Ta2 shares edges with 9 Ta and 3 W, and corners with 3 Ta (Ta–C–Ta 180°) and 3 W. Through its 6 C, W shares edges with 6 Ta and 6 W, and corners with 6 Ta.", "No lower state came from starting with parallel spins."]}, "run_times": {"relaxation_and_ground_state": ["The learned potential PET-MAD, first guess at the structure, which DFT may not use (10 atoms): 12 s on 4 vCPUs (AMD EPYC).", "Our DFT code, r²SCAN single point, 5 runs (10 atoms): from 4 s (361 k-points, light settings) to 21 s (361 k-points, spin-polarised, light settings) on 4 vCPUs, summing to 60 s.", "Our DFT code, r²SCAN relaxation, 2 runs (10 atoms): 5 s (361 k-points, 5 steps) and 11 s (1,024 k-points, 4 steps) on 16 vCPUs (Intel Xeon).", "Our DFT code, r²SCAN single point with band energies (10 atoms, 400 k-points, bands at 196 k-points): 7 s on 16 vCPUs (Intel Xeon).", "Our DFT code, r²SCAN single point with density of states (10 atoms, 196 k-points, 1,568-point k-mesh for the density of states): 22 s on 4 vCPUs (Intel Xeon).", "Our DFT code, r²SCAN+SOC single point with density of states (10 atoms, 196 k-points, 1,568-point k-mesh for the density of states): 37 s on 16 vCPUs (Intel Xeon).", "Together these used 22 vCPU-minutes."]}}